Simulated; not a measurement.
{"formula": "La8Au2C", "space_group": "C2/m", "property": "relaxed structure and formation energy", "method": {"name": "r²SCAN", "program": "our DFT code", "known_error": "On alloys and other crystals with few anions or none in our tests, it missed measured formation enthalpies by 0.05 eV per atom and volumes by 1.5% on average. Its competing phases and elements may have used any of our builds. Put on one zero, their energies agreed within 0.13 meV per atom in nine of ten, but about one magnetic run in fifty ended in another state."}, "notes": ["A learned potential took the relaxation's first steps, and DFT finished it. No distortion of lower symmetry was looked for, except any that an order of spins or orbitals brings, so the crystal may be unstable against one.", "The values with spin–orbit coupling rest on a further run, with no atom moved and the spins started along c. All the others leave it out. In our tests on six compounds, our DFT code and VASP differed by 0.01 eV per atom on average in the coupling's effect on the formation energy.", "The hull is built from a list of measured and predicted phases of these elements, in the same method. Most of those were relaxed by a learned potential and then loosely by DFT, which in a few left the potential's cell as it was.", "In our tests the cohesive energies of 22 transition metals missed by 0.4 eV per atom on average, and a compound carries its elements' errors in proportion.", "The states at the Fermi level are averaged over about 0.1 eV.", "A label such as La1 counts that element's sites, in the structure's order.", "The formation energy is relative to double hcp La, fcc Au and graphite.", "Our list of phases has no other structure of this formula, so none was compared.", "r²SCAN can give a metal moments that are too large, or that the real one lacks, and can choose the wrong order."], "values": {"formation_energy_eV_per_atom": -0.363, "energy_above_hull_meV_per_atom": 42, "cohesive_energy_eV_per_atom": 4.54, "band_gap_eV": 0.0, "states_at_fermi_level_per_eV_per_atom": 0.89, "unenhanced_sommerfeld_coefficient_mJ_per_K2_per_mol_of_atoms": 2.09, "density_g_per_cm3": 7.1, "volume_Å3_per_atom": 32.26, "magnetic_order": "antiferromagnetic", "kind_of_order_is_decided_in_this_method": true, "net_moment_μB_per_formula_unit": 0.0, "formation_energy_with_spin_orbit_eV_per_atom": -0.375, "band_gap_with_spin_orbit_eV": 0.0, "states_at_fermi_level_with_spin_orbit_per_eV_per_atom": 0.91, "dimensions_of_bonding": 3, "is_polar": false, "nearest_neighbours_Å": {"La–C": 2.6, "La–Au": 3.08}, "neighbours": {"La1": "2 Au at 3.08 Å (80° apart) and 10 La at 3.55 to 4.00 Å", "La2": "1 C at 2.60 Å, 2 Au at 3.13 Å and 8 La at 3.67 to 4.04 Å", "La3": "2 Au at 3.09 Å (79° apart) and 10 La at 3.69 to 4.04 Å [1 more Au at 4.00 Å]", "La4": "2 C at 2.68 Å (95° apart), 12 La at 3.62 to 4.00 Å and 1 Au at 3.63 Å", "Au": "7 La (6 at 3.08 to 3.13 and 1 at 3.63 Å)", "C": "6 La (2 at 2.60 and 4 at 2.68 Å) [CLa₆ octahedron, angles 85 to 95°]"}, "shortest_distances_of_other_pairs_Å": {"Au–Au": 3.95}, "lowest_mixture_of_other_formulas": [{"formula": "La2Au", "space_group": "Pnma", "share_of_atoms": 0.545, "formation_energy_eV_per_atom": -0.632, "structure_is_from": "the Materials Project"}, {"formula": "La2C", "space_group": "R-3m", "share_of_atoms": 0.273, "formation_energy_eV_per_atom": -0.223, "structure_is_by_analogy": true}, {"formula": "La", "share_of_atoms": 0.182}], "energy_above_that_mixture_meV_per_atom": 42}, "structure": {"cell": {"a": 19.222, "b": 3.954, "c": 9.366, "beta": 94.43}, "sites": [["La", "4i", 0.0924, 0, 0.528], ["La", "4i", 0.1346, 0, 0.9863], ["La", "4i", 0.2824, 0, 0.6651], ["La", "4i", 0.4835, 0, 0.8072], ["Au", "4i", 0.3329, 0, 0.2588], ["C", "2a", 0, 0, 0]], "relaxed_in": "r²SCAN", "before_relaxation": {"source": "a calculated one from the Alexandria database", "space_group": "C2/m", "cell": {"a": 18.996, "b": 3.931, "c": 9.247, "beta": 95.26}, "sites": [["La", "4i", 0.0933, 0, 0.5241], ["La", "4i", 0.1369, 0, 0.9946], ["La", "4i", 0.2853, 0, 0.6582], ["La", "4i", 0.486, 0, 0.8064], ["Au", "4i", 0.3302, 0, 0.255], ["C", "2a", 0, 0, 0]]}}, "run_times": {"relaxation_and_ground_state": ["The learned potential PET-MAD, first guess at the structure, which DFT may not use (11 atoms): 15 s on 4 vCPUs (AMD EPYC).", "Our DFT code, r²SCAN single point, 2 runs (11 atoms): 21 s (108 k-points, light settings) and 31 s (24 k-points, spin-polarised) on 4 vCPUs (AMD EPYC).", "Our DFT code, r²SCAN single point, 20 runs (spin-polarised): from 18 s (11 atoms, 120 k-points, light settings) to 4.2 min (44 atoms, 36 k-points, light settings) on 16 vCPUs (AMD EPYC), summing to 22 min.", "Our DFT code, r²SCAN relaxation, 2 runs (spin-polarised): 2.3 min (11 atoms, 120 k-points, 10 steps) and 2.9 min (22 atoms, 80 k-points, 6 steps) on 16 vCPUs (AMD EPYC).", "Our DFT code, r²SCAN single point with band energies (22 atoms, 135 k-points, bands at 96 k-points, spin-polarised): 2.7 min on 16 vCPUs (AMD EPYC).", "Our DFT code, r²SCAN single point with density of states (22 atoms, 48 k-points, 384-point k-mesh for the density of states, spin-polarised): 83 s on 16 vCPUs (AMD EPYC).", "Our DFT code, r²SCAN+SOC single point with density of states (22 atoms, 48 k-points, 384-point k-mesh for the density of states): 7.3 min on 16 vCPUs (AMD EPYC).", "Together these used 10 vCPU-hours."]}}